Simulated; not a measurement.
{"formula": "BN", "space_group": "P6_3/mmc", "property": "electric field gradients and quadrupole couplings", "method": {"name": "r²SCAN+rVV10", "program": "dft", "known_error": "In our tests on 74 crystals, 83 quadrupole couplings of various elements lay typically 10% from the measured ones, and within 25% four times in five, though small ones can be far off."}, "notes": ["The gradients are for atoms at rest. Vzz is the tensor's principal value of largest size. A coupling is the size of eQVzz/h, for the isotope's tabulated quadrupole moment Q (Stone, IAEA, INDC(NDS)-0833, 2021).", "The remaining notes are on the crystal's structure and ground state.", "The gap in r²SCAN+rVV10 is typically 20 to 30% too narrow, by our tests."], "values": {"sites": {"B": {"Vzz_1e21_V_per_m2": 2.92, "asymmetry": 0.0, "Vzz_axis": "along c", "isotope": "11B", "quadrupole_coupling_size_MHz": 2.86, "highest_NQR_line_MHz": 1.43}, "N": {"Vzz_1e21_V_per_m2": -0.193, "asymmetry": 0.0, "isotope": "14N", "quadrupole_coupling_size_MHz": 0.095, "highest_NQR_line_MHz": 0.072}}}, "measured": ["Measured: quadrupole coupling 2.922 MHz (for B, for ¹¹B, at room temperature, by nuclear quadrupole resonance, on a flake about 30 nm thick)."], "structure": {"cell": {"a": 2.499, "c": 7.005}, "sites": [["B", "2c", "1/3", "2/3", 0.25], ["N", "2b", 0, 0, 0.25]], "relaxed_in": "r²SCAN+rVV10", "starting_structure": "a calculated one from the Materials Project"}, "ground_state": {"method": "r²SCAN+rVV10", "program": "dft", "energy_above_hull_meV_per_atom": 14, "magnetic_order": "none"}, "notes_on_the_results": {"notes": ["By Löwdin's projections, B's p orbital along the axis of Vzz holds 0.51 electrons, and the two across it 0.69 each on average. These counts move charge from anions to cations, so they compare only between sites with like neighbours, and to about 0.03 electron. So small an imbalance says little about the gradient.", "The remaining notes are on the crystal's structure and ground state.", "The crystal lies 14 meV per atom above another structure of this formula, a measured one (COD 9008997) in space group P6_3/mmc too but with its atoms arranged differently."]}, "run_times": {"this_property": ["r²SCAN+rVV10 single point with electric field gradients (4 atoms, 1,350 k-points): 1 s on 4 vCPUs (AMD EPYC).", "r²SCAN+rVV10 single point (4 atoms, 1,350 k-points): 3 s on 4 vCPUs (AMD EPYC).", "Together these used 16 vCPU-seconds."]}}